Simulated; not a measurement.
{"formula": "SrNb2As2", "space_group": "I4/mmm", "property": "plasma frequency and Fermi velocity", "method": {"name": "r²SCAN", "program": "The DFT code and BoltzTraP2 26.3.1", "known_error": "In our tests on 28 metals, its plasma frequencies missed the measured ones by 13% in the median and were mostly too high, most of all in the magnets Fe and FeSn, at 1.7 and 2.6 times the measured."}, "notes": ["BoltzTraP2 interpolated the bands from 525 irreducible k-points. The sums over the Fermi surface are at 300 K, without spin–orbit coupling. The plasma frequency is Drude's, unscreened. All electrons are taken to have one mean free path λ, which isn't calculated. Correlations that make electrons heavier are left out."], "values": {"plasma_frequency_eV": 3.75, "rms_fermi_velocity_1e5_m_per_s": 5.58, "resistivity_times_mean_free_path_1e-16_ohm_m2": 20.7, "lowest_plasma_frequency_eV": 2.2, "highest_plasma_frequency_eV": 4.32, "resistivity_times_mean_free_path_along_best_axis_1e-16_ohm_m2": 16.4, "resistivity_times_mean_free_path_along_worst_axis_1e-16_ohm_m2": 44.4}, "structure": {"cell": {"a": 4.032, "c": 13.648}, "sites": [["Sr", "2a", 0, 0, 0], ["Nb", "4d", 0, 0.5, 0.25], ["As", "4e", 0, 0, 0.3772]], "relaxed_in": "r²SCAN", "starting_structure": "a calculated one from the Alexandria database"}, "ground_state": {"method": "r²SCAN", "program": "dft", "energy_above_hull_meV_per_atom": 55, "magnetic_order": "none"}, "notes_on_the_results": {"notes": ["The plasma frequency is 4.32 eV in the ab plane and 2.20 along c, with a root mean square of 3.75. On their own k-mesh, these sums have 0.38 states per eV and atom at the Fermi level.", "The resistivity times λ is 16.4 × 10⁻¹⁶ Ω m² in the ab plane and 44.4 along c, with a harmonic mean of 20.7."]}, "run_times": {"this_property": ["r²SCAN single point with band energies, 4 runs (5 atoms, 400 k-points): from 12 s (bands at 87 k-points) to 18 s (bands at 180 k-points) on 4 vCPUs (AMD EPYC), summing to 62 s.", "r²SCAN single point with band energies (5 atoms, 400 k-points, bands at 525 k-points): 8 s on 16 vCPUs (AMD EPYC).", "BoltzTraP2, band interpolation and Boltzmann transport, 3 runs (5 atoms, 3 bands): from 4 s (87 irreducible k-points) to 6 s (525 irreducible k-points) on 4 vCPUs (AMD EPYC), summing to 15 s.", "Together these used 7.3 vCPU-minutes."]}}